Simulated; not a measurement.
{"formula": "Y12Ni6In", "space_group": "Im-3", "property": "Bader charges", "method": {"name": "r²SCAN, with Bader's analysis of the density", "program": "our DFT code", "known_error": "In our tests on over 100 crystals, our DFT code's and VASP's mean charges of an element differed by 0.01 e in the median, and by about 0.3 e at most, in perchlorates, where our DFT code's match a calculation with all the electrons."}, "notes": ["A Bader charge is not an oxidation state: in a salt it's usually smaller, and in an alloy it also counts how the atoms share the space.", "Our own script averages the atoms' charges, and gives any maximum of the density on a bond between two like atoms of a non-metal or metalloid to those atoms.", "Electrons between the atoms, as in an electride, count as an atom's unless the density has a maximum there."], "caution": "The crystal's structure or ground state is in some doubt; see the notes after the results.", "values": {"mean_charges_e": {"Y": 1.25, "Ni": -1.85, "In": -2.52}, "mean_basin_volumes_Å3": {"Y": 20.2, "Ni": 26.1, "In": 47.6}, "electrons_outside_the_atoms_per_formula_unit": 1.35}, "structure": {"cell": {"a": 9.732}, "sites": [["Y", "24g", 0, 0.1885, 0.3034], ["Ni", "12e", 0.1201, 0, 0.5], ["In", "2a", 0, 0, 0]], "relaxed_in": "r²SCAN", "starting_structure": "a calculated one from the Materials Project"}, "ground_state": {"method": "r²SCAN", "program": "our DFT code", "energy_above_hull_meV_per_atom": 0, "magnetic_order": "ferromagnetic", "kind_of_order_is_decided_in_this_method": false}, "notes_on_the_results": {"notes": ["The density has maxima away from the nuclei, whose 1.35 electrons per formula unit belong to no atom.", "The basins leave out 3% of the cell, where the density is under 0.001 electrons per bohr³ or belongs to no atom.", "The remaining notes are on the crystal's structure and ground state.", "The magnetic order is undecided, since a rougher run with opposed spins, which are slight within the atomic spheres, ended near or below parallel spins and wasn't followed up. DFT often gives a metal weak moments that the real one lacks, so this one's may not be real."]}, "run_times": {"this_property": ["Our DFT code, r²SCAN single point with Bader charges (19 atoms, 6×6×6 k-mesh, spin-polarised): 49 s on 16 vCPUs (AMD EPYC)."]}}